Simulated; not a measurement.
{"formula": "KSc2F7", "space_group": "Cmmm", "property": "point defect", "of": {"defect": "Mg on Sc's site"}, "method": {"name": "r²SCAN supercell at one k-point, searched from several starting structures in PBEsol, relaxed in VASP, given its energies by single points in our DFT code, corrected for its size, and set against HSE06's band edges", "program": "VASP 6.6.1 for the supercells' structures, with our DFT code for their energies, our DFT code for the band edges and the permittivity, and pydefect 0.10.1 for the correction", "known_error": "Twenty-four acceptors' levels were 0.26 eV from measured ones on average, and mostly too deep, and localised holes were up to 0.8 eV too deep; formation energies were 0.5 eV off for Schottky and Frenkel pairs, nearly all in halides, and a like calculation of neutral oxygen vacancies was 0.8 eV off. All those tests but the oxygen vacancies' had VASP's energies for the supercells, and not our DFT code's. The cells weren't relaxed again in our DFT code, which would usually change the energies only slightly. A capture's relaxation and emission peak are more sensitive to that."}, "notes": ["Charges from +1 to −1 were calculated, in a supercell of 60 atoms whose images lie 10.2 Å apart. There, at one mean-value k-point, away from Γ, VASP relaxed ten defect structures with PBEsol, and then, with r²SCAN, the best at each charge that the defect held. A relaxation stops, often at its first step in the second functional, once it is predicted to gain under 4 meV more in the first or 8 meV in the second, and that gain is counted. One that runs out of steps may have up to 50 meV left. The size correction (after Kumagai and Oba) uses a static permittivity of 7.5 to 11.6 by axis.", "The remaining notes are on the crystal's structure and ground state.", "The gap of a halide in r²SCAN is typically 25 to 35% too narrow, by our tests."], "caution": "Some of these results are doubtful; see the notes after them.", "values": {"host_band_gap_eV": 8.34, "stable_charges": [0, -1], "further_charges_may_be_stable": true, "transition_levels": [{"charges": "0/-1", "above_valence_band_eV": 3.08, "below_conduction_band_eV": 5.26, "kind": "hole localised at the defect"}], "formation_energy_with_fermi_level_at_valence_band_top_eV": {"0": 0.47, "-1": 3.55}, "formation_energy_with_fermi_level_in_mid_gap_eV": -0.62, "growth_for_these_energies": {"favours_the_defect": "most", "chemical_potentials_from_elements_at_0_K_eV": {"Mg": -9.33, "Sc": -13.85}, "in_equilibrium_with": ["F₂ gas at 1000 K and 1 bar", "solid MgF₂ from the Materials Project", "solid KMgF₃ from the Materials Project"]}, "unpaired_electrons": {"0": 1, "-1": 0}, "capture_of_a_carrier": {"charge_before": 0, "captures": "electron", "zero_phonon_line_eV": 5.26, "relaxation_energy_eV": 2.61, "mean_phonon_energy_meV": 62, "huang_rhys_factor": 42.2, "classical_barrier_to_nonradiative_capture_eV": 0.67, "emission_peak_if_radiative_eV": 2.65, "emission_width_at_300_K_eV": 1.04}}, "structure": {"cell": {"a": 6.525, "b": 10.59, "c": 4.043}, "sites": [["K", "2a", 0, 0, 0], ["Sc", "4j", 0, 0.3068, 0.5], ["F", "2c", 0.5, 0, 0.5], ["F", "4i", 0, 0.2968, 0], ["F", "8q", 0.1893, 0.1444, 0.5]], "relaxed_in": "r²SCAN", "starting_structure": "a calculated one from the Materials Project"}, "ground_state": {"method": "r²SCAN", "program": "our DFT code", "energy_above_hull_meV_per_atom": 0, "magnetic_order": "none"}, "notes_on_the_results": {"notes": ["Aligned by the mean electrostatic potential, HSE06's valence-band top lies 1.03 eV below r²SCAN's, and its conduction-band bottom 0.73 eV above r²SCAN's, whose gap is 6.58 eV with the supercell's settings. Unless it is said below, a deep level stays put while those edges move, so its depth changes by that edge's shift.", "The formation energies and levels are from single points in our DFT code with r²SCAN, at the same k-point, on the structures that VASP relaxed: the perfect cell's and the defect's at charges of +1, 0 and −1, and also as the trapped hole distorts it. The elements' energies are our DFT code's too, as the chemical potentials are. The structures, the spins, the orbitals that decide which states count and the relaxation that follows a capture are VASP's. So are r²SCAN's own gap and band edges above, and the energy by which the perfect crystal traps a carrier, which therefore compares only roughly with the energies here.", "At the level (0/−1) the hole is localised on a pair of F that were 2.38 Å apart. Its energy is taken from the orbital that it empties, in the distorted cell with that orbital filled, since r²SCAN would spread it out, and moves with the valence-band top from r²SCAN to HSE06. It isn't known whether the defect can turn positive, since no starting structure put a second hole into the first one's distortion.", "At a charge of −1, it has 7 F at 1.99 to 2.16 Å, where Sc had 7 F at 2.02 to 2.12 Å. At a charge of 0 the defect has the localised hole. It is shared by two F, which close from 2.38 to 1.92 Å and hold 50% and 47% of its orbital.", "At a charge of 0 the defect can capture an electron from the conduction-band bottom, which frees 5.26 eV. The atoms then move, by 3.6 amu^½ Å in mass-weighted distance, and give 2.61 eV to phonons, so the emission peaks at 2.65 eV. Of that relaxation, 0.64 eV is the correction for the cell's size, mostly for the ions' polarisation beyond it. The motion and its forces are only those within the cell. By the forces that set off that motion, the phonons' mean energy is 62 meV, and so the Huang–Rhys factor is 42. That makes the band 0.95 eV wide at half its height in the cold, and 1.04 eV at 300 K. The two states' parabolas cross 0.67 eV up, which is the classical barrier to capture without light. Any error in HSE06's gap passes into these energies. Stiff modes rule the phonons' mean energy, so the Huang–Rhys factor is a lower bound. The electron is taken from its band's edge, though by this method it first traps itself in this crystal, by 0.97 eV, which would lower the zero-phonon line by as much. In our tests in GaN, this method's emission peaks were 0.15 to 0.9 eV too low.", "These further numbers aren't settled. A state at a charge of +1 isn't counted, since this method can't put a further, loosely held hole on the same footing as the trapped first one. If it is counted, then by r²SCAN's own states, at +1, 0 and −1, without the trapped one, (+1/0) lies 0.65 eV above the valence-band top.", "By this method a hole also traps itself in the perfect crystal, by 1.97 eV, so no more than the rest of its depth binds it to the defect.", "F₂ is taken as no richer than at 1000 K and 1 bar, and all else is at 0 K. With the Fermi level less than 4.79 eV below the conduction-band bottom its energy is below zero, so it would form until it had pushed the Fermi level back.", "Only the nearest neighbours are listed, so longer bonds may be left out. HSE06 often makes so wide a gap too narrow, by a few tenths of an eV or, in the widest, by over 2 eV, so levels may lie further from one edge or both than is given, and one just inside the true gap may be missed. The edges' error also passes into the formation energies of charged states, and of those with a shallow or localised carrier."]}, "run_times": {"this_property": ["Our DFT code, r²SCAN single point (10 atoms, 72 k-points): 8 s on 4 vCPUs (Intel Xeon).", "Our DFT code, HSE06 single point with band energies (10 atoms, 45 k-points, bands at 3 k-points): 15 s on 16 vCPUs (Intel Xeon).", "Our DFT code, r²SCAN single point with band energies (10 atoms, 175 k-points, bands at 4 k-points): 14 s on 4 vCPUs (Intel Xeon).", "Our DFT code, r²SCAN DFPT Γ-point phonons, permittivity and Born charges with their ground state (10 atoms, 72 k-points, further k-points of its own for the field's response): 17 s on 16 vCPUs (AMD EPYC).", "pydefect, finite-size charge corrections, 20 runs: 2 to 3 s each on 4 vCPUs, summing to 43 s.", "Our DFT code, r²SCAN single point, 5 runs (60 atoms, 1 k-point): from 24 s (charged cell) to 59 s (spin-polarised) on 4 vCPUs (Intel Xeon), summing to 2.9 min.", "Our DFT code, r²SCAN single point with band energies (10 atoms, 175 k-points, bands at 16 k-points): 10 s on 4 vCPUs (Intel Xeon).", "Its runs, timed or not, include those on the perfect crystal, and any on an element, but not those behind its hull of competing phases."]}}